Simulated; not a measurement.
{"formula": "AlPS4", "space_group": "C2/m", "property": "electric field gradients and quadrupole couplings", "method": {"name": "r²SCAN+rVV10", "program": "dft", "known_error": "In our tests on 74 crystals, 83 quadrupole couplings of various elements lay typically 10% from the measured ones, and within 25% four times in five, though small ones can be far off."}, "notes": ["The gradients are for atoms at rest. Vzz is the tensor's principal value of largest size. A coupling is the size of eQVzz/h, for the isotope's tabulated quadrupole moment Q (Stone, IAEA, INDC(NDS)-0833, 2021). A site's number counts its element's sites in the structure's order.", "The remaining notes are on the crystal's structure and ground state.", "The gap in r²SCAN+rVV10 is typically 20 to 30% too narrow, by our tests."], "caution": "Some of these results are doubtful; see the notes after them.", "structure": {"cell": {"a": 10.894, "b": 7.305, "c": 6.149, "beta": 91.36}, "sites": [["Al", "4g", 0, 0.2431, 0], ["P", "4i", 0.2015, 0, 0.8404], ["S", "4i", 0.1316, 0, 0.1516], ["S", "4i", 0.393, 0, 0.8084], ["S", "8j", 0.1329, 0.2317, 0.7036]], "relaxed_in": "r²SCAN+rVV10", "starting_structure": "a calculated one from the Open Quantum Materials Database"}, "values": {"sites": {"Al": {"Vzz_1e21_V_per_m2": -2.03, "asymmetry": 0.2, "Vzz_axis": "towards a neighbouring S", "isotope": "27Al", "quadrupole_coupling_size_MHz": 7.19, "highest_NQR_line_MHz": 2.14}, "P": {"Vzz_1e21_V_per_m2": 2.19, "asymmetry": 0.83}, "S1": {"Vzz_1e21_V_per_m2": 17.3, "asymmetry": 0.18, "isotope": "33S", "quadrupole_coupling_size_MHz": 29.1, "highest_NQR_line_MHz": 14.6}, "S2": {"Vzz_1e21_V_per_m2": 17.2, "asymmetry": 0.36, "isotope": "33S", "quadrupole_coupling_size_MHz": 28.9, "highest_NQR_line_MHz": 14.8}, "S3": {"Vzz_1e21_V_per_m2": 18.4, "asymmetry": 0.48, "isotope": "33S", "quadrupole_coupling_size_MHz": 30.9, "highest_NQR_line_MHz": 16.0}}}, "ground_state": {"method": "r²SCAN+rVV10", "program": "dft", "energy_above_hull_meV_per_atom": 7, "magnetic_order": "none"}, "notes_on_the_results": {"notes": ["By Löwdin's projections, Al's p orbital along the axis of Vzz holds 0.59 electrons, and the two across it 0.56 each on average. These counts move charge from anions to cations, so they compare only between sites with like neighbours, and to about 0.03 electron. In our tests an imbalance of under 0.2 electron followed the gradient poorly.", "Where the asymmetry is near 1, Vzz's sign and axis say little.", "The remaining notes are on the crystal's structure and ground state.", "The crystal lies 7 meV per atom above another structure of this formula, one built by analogy with a form of GaPS₄, in space group P2_1/c."]}, "run_times": {"this_property": ["r²SCAN+rVV10 single point with electric field gradients (12 atoms, 150 k-points): 10 s on 16 vCPUs (Intel Xeon).", "r²SCAN+rVV10 single point (12 atoms, 150 k-points): 9 s on 16 vCPUs (Intel Xeon).", "Together these used 5.1 vCPU-minutes."]}}